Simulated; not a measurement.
{"formula": "K2ZrW3O12", "space_group": "R-3m", "property": "refractive index and optical absorption", "method": {"name": "r²SCAN by independent particles, moved to HSE06's gap, without excitons, local fields, phonons or spin–orbit coupling", "program": "dft", "known_error": "In our tests on 54 crystals with direct gaps over 1.2 eV, it missed the refractive index measured below the gap by 3% on average, while Abbe numbers were about a quarter too high, and absorption near the edge was often only half the measured."}, "notes": ["If p, d or f levels of W form a band edge, spin–orbit coupling mixes them, which can brighten a weak or forbidden transition, though not one that parity forbids, and can shrink the spread between polarisations.", "The onsets share the error of HSE06's gap. In our tests on 35 oxides of early transition metals to which it gave over 4 eV, HSE06's gap was always wider than the measured one, mostly an edge of absorption, by 1.0 eV on average.", "Coordinates of k are in the reciprocal axes of the conventional cell.", "The remaining notes are on the crystal's structure and ground state.", "In a wide-gap oxide of Ti, V, Nb, Ta, Mo or W, the gap in r²SCAN is typically 0 to 15% below the measured edge of absorption, by our tests.", "With spin–orbit coupling a gap in r²SCAN is usually too narrow, so it needn't be nearer the real one than the gap without."], "structure": {"cell": {"a": 7.322, "c": 18.285}, "sites": [["K", "6c", 0, 0, 0.3388], ["Zr", "3a", 0, 0, 0], ["W", "9d", 0.5, 0, 0.5], ["O", "18h", 0.1215, 0.8785, 0.184], ["O", "18h", 0.1336, 0.8664, 0.9336]], "relaxed_in": "r²SCAN", "starting_structure": "a calculated one from the Alexandria database"}, "values": {"refractive_index_at_long_wavelengths": 2.1, "electronic_permittivity": 4.4, "refractive_index_at_589_nm": 2.19, "refractive_index_at_589_nm_by_polarisation": {"across c": 2.17, "along c": 2.22}, "birefringence_at_long_wavelengths": 0.043, "birefringence_at_589_nm": 0.042, "abbe_number": 17, "onset_of_direct_absorption_at_1_per_μm_eV": 4.2, "onset_above_band_gap_eV": 0.17, "onset_of_direct_absorption_at_10_per_μm_eV": 4.65, "direct_absorption_at_589_nm_per_μm": 0, "efficiency_of_an_ideal_solar_cell_0.5_μm_thick_by_direct_absorption_percent": 0.0}, "ground_state": {"method": "r²SCAN", "program": "dft", "energy_above_hull_meV_per_atom": 42, "magnetic_order": "none"}, "notes_on_the_results": {"notes": ["Every transition is moved up by 0.97 eV, which makes the least direct gap 4.06 eV, as in HSE06. The band gap in HSE06 is 4.03 eV, and without phonons nothing is absorbed between the two.", "The transition across r²SCAN's least direct gap, at a point near k = (0.36, 0.36, 0), is forbidden or nearly so: its Kane energy 2|p|²/m is under 0.01 eV. The first transition at that point whose mean Kane energy is 1 eV or more lies 0.78 eV higher.", "Some polarisation reaches 1 per μm at 4.18 eV, and at 4.49 eV all of them do, a spread of 0.30 eV. By axis, it is first reached at 4.18 eV across c and 4.49 eV along c.", "Up to 11 eV, the mean ε₂, smoothed by 0.1 eV, has peaks of 13 at 5.2 eV and 2.1 at 7.4 eV.", "Spin–orbit coupling, which is left out, narrows the band gap by 0.18 eV, but hardly changes the least direct one."]}, "run_times": {"this_property": ["HSE06 single point with band energies (18 atoms, 25 k-points, bands at 6 k-points): 24 s on 16 vCPUs (AMD EPYC).", "r²SCAN single point with independent-particle optics (18 atoms, 4×4×4 k-mesh, 151 bands, k·p interpolation between the k-points): 56 s on 4 vCPUs (AMD EPYC).", "r²SCAN single point with independent-particle optics (18 atoms, 4×4×4 k-mesh, 1 k-point for the optics, 50 empty bands): 17 s on 4 vCPUs (AMD EPYC).", "Together these used 11 vCPU-minutes."]}}